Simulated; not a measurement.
{"formula": "Mg2Au8In", "space_group": "Immm", "property": "plasma frequency and Fermi velocity", "method": {"name": "r²SCAN", "program": "The DFT code and BoltzTraP2 26.3.1", "known_error": "In our tests on 28 metals, its plasma frequencies missed the measured ones by 13% in the median and were mostly too high, most of all in the magnets Fe and FeSn, at 1.7 and 2.6 times the measured."}, "notes": ["BoltzTraP2 interpolated the bands from 438 irreducible k-points. The sums over the Fermi surface are at 300 K, without spin–orbit coupling. The plasma frequency is Drude's, unscreened. All electrons are taken to have one mean free path λ, which isn't calculated. Correlations that make electrons heavier are left out."], "values": {"plasma_frequency_eV": 6.07, "rms_fermi_velocity_1e5_m_per_s": 10.0, "resistivity_times_mean_free_path_1e-16_ohm_m2": 14.0, "lowest_plasma_frequency_eV": 4.8, "highest_plasma_frequency_eV": 6.79, "resistivity_times_mean_free_path_along_best_axis_1e-16_ohm_m2": 11.2, "resistivity_times_mean_free_path_along_worst_axis_1e-16_ohm_m2": 21.5}, "structure": {"cell": {"a": 4.508, "b": 6.791, "c": 13.112}, "sites": [["Mg", "4i", 0, 0, 0.1958], ["Au", "4g", 0, 0.209, 0], ["Au", "4j", 0.5, 0, 0.3311], ["Au", "8l", 0, 0.29, 0.3567], ["In", "2c", 0.5, 0.5, 0]], "relaxed_in": "r²SCAN", "starting_structure": "a calculated one from the Alexandria database"}, "ground_state": {"method": "r²SCAN", "program": "dft", "energy_above_hull_meV_per_atom": 51, "magnetic_order": "none"}, "notes_on_the_results": {"notes": ["The plasma frequency is 6.79 eV along b, 6.43 along a and 4.80 along c, with a root mean square of 6.07. On their own k-mesh, these sums have 0.26 states per eV and atom at the Fermi level.", "The resistivity times λ is 11.2 × 10⁻¹⁶ Ω m² along b, 12.7 along a and 21.5 along c, with a harmonic mean of 14.0."]}, "run_times": {"this_property": ["r²SCAN single point with band energies, 5 runs (11 atoms, 243 k-points): from 10 s (bands at 188 k-points) to 23 s (bands at 320 k-points) on 16 vCPUs (AMD EPYC), summing to 85 s.", "BoltzTraP2, band interpolation and Boltzmann transport, 3 runs (11 atoms, 6 bands): from 10 s (188 irreducible k-points) to 14 s (438 irreducible k-points) on 4 vCPUs (Intel Xeon), summing to 36 s.", "Together these used 25 vCPU-minutes."]}}